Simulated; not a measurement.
{"step": "Mo(N(CH3)2)4* → Mo(N(CH3)2)3* + N(CH3)2*", "covered_by": "CO*, 16 in the cell, or 9.1 a nm²", "face": "Mo(110)", "about": "Part of a network of reactions for the thermal atomic layer deposition of Mo on itself. The slab was cut from the crystal at rev-vdW-DF2's lattice (a = 3.149 Å), and is 6.7 Å thick, with its lowest 50% of atoms held. In rev-vdW-DF2's tests of this slab with Cl, CO and an adatom, a finer k-mesh than the energies' moved an energy of adsorption by up to 0.03 eV (1.5%), a wider cell (where the site was the same) by 0.02 eV (0.8%), and more held layers by 0.02 eV (0.9%), where the percentages are of those energies' mean size. ", "method": "Plane-wave PAW DFT in our DFT code. rev-vdW-DF2 made the structures and vibrations, from starts that learned potentials proposed, and r²SCAN+rVV10, optB88-vdW and RPBE are single points on those structures. optB88-vdW is close kin to rev-vdW-DF2, so their agreement shows little. RPBE has no dispersion, so it binds large fragments too weakly, to the slab and to each other. A star marks what is adsorbed. Energies are electronic, with no zero-point energy unless they say so. PET-MAD ran with D3 dispersion. The slab is Mo100, with its lowest 50 atoms held, in a cell of 1.75 nm² by 27.5 Å, with a dipole correction. Its k-mesh is 2×2 shifted for structures and 3×3 for energies, which are extrapolated from a Gaussian smearing of 0.2 eV. Each energy had a search for lower electronic states. rev-vdW-DF2's also tested for a magnet, and the other methods have spin only where it found one. In a bond or a structure the slab's atoms are marked (s) and the layer's (l), and z is from the slab's highest atom under the layer alone. Atoms count as bonded within 1.22 times the sum of their covalent radii plus 0.1 Å, and hollows of different stacking aren't told apart. Wavenumbers are with the slab held still, so by the reduced mass the stretch of a bond to one of its atoms is too low, by up to about half where that atom is much the lighter. The layer is held still too, so the stretch of a heavy atom's bond to one of its light atoms can be several times too low. The layer's copies are spectators, and whatever the equation names is added to them. Every structure has that same count, which stay whole on the slab but are arranged anew, and its energy is taken against the layer alone, as its own search arranged it, which needn't be the lowest way. What is added can squeeze the spectators into the rest of a small cell, which can cost more than on a wide face at this coverage. Only a metal atom that is added, bare or in a complex, may bond to spectators, and not if one of its ligands is their like. Any other bond to one counts as another species, and so as another step. Whether such a layer would form, or last at a process's temperature, isn't tested here. Each reactant and product is at its lowest found, in a cell of its own with the whole layer. But Mo(N(CH3)2)4* was sought by landing the free molecule, so a lower form may lie behind a barrier. A path may pass through such a form, and the values still count from the given one.", "the_layer_alone_in_rev-vdW-DF2": {"copies_by_their_bonds": {"C to 1 Mo": 5, "C to 3 Mo": 4, "C to 2 Mo": 3, "C to 2 Mo; O to 1 Mo": 2, "C to 3 Mo; O to 1 Mo": 1, "C to 4 Mo; O to 2 Mo": 1}}, "search": "The learned potential PET-MAD began 18 scans and 40 guesses with the bonds half made, tried tops in 96 further arrangements of the spectators, and refined the lowest. Another search began from a low pose of Mo(N(CH3)2)4* that DFT had relaxed, and DFT also tried pulling that apart. DFT tried only the lowest few paths, and a lower one may exist. Moves between sites, of the spectators too, are taken to be faster than the step.", "known_errors": ["Against 15 barriers of small molecules on Ru, Rh, Ir and NiAl, derived from measurements (three are those of functionals that match molecular beams, one of them RPBE), the mean absolute error was 0.41 eV (46% of the mean size) in rev-vdW-DF2, 0.50 (55%) in r²SCAN+rVV10, 0.35 (39%) in optB88-vdW and 0.16 (18%) in RPBE. On average rev-vdW-DF2 put the 7 from the gas 0.56 eV (77%) too low, the 5 splittings on the surface 0.29 eV (31%) too low and the 3 recombinations 0.28 eV (22%) too high. In rev-vdW-DF2, 29 differences between them of over 0.2 eV (0.87 on average) were 58% off, and 86% had the right sign. So rev-vdW-DF2 missed our pass mark (0.2 eV and 25%, with differences under 50% off and 85% right in sign). RPBE met it. Trends between faces are barely tested. No measured case had a halogen, a precursor or a large ligand, or was on Mo or a silicide.", "In all 26 whole reactions that were checked against tabulated enthalpies (of metal halides, carbonyls and RuO₄), all four methods put the way from the gaseous precursor to the film too far uphill, by a mean 1.6 to 1.9 eV a molecule (47% to 57% of the mean size). Their spread doesn't show this error, and how it's shared among the steps is unknown.", "That check is of clean faces. Among spectators only two values were checked, water's binding among O on Ru and CO's barrier to burning among O on Rh (with 0.44 of a layer, against the measured 0.5), and the mean absolute error was 0.18 eV (20% of the mean size) in rev-vdW-DF2, 0.33 (37%) in r²SCAN+rVV10, 0.18 (21%) in optB88-vdW and 0.27 (30%) in RPBE. These are too few for a pass.", "A lower arrangement may exist. A fragment that is no step's reactant has seldom had such a start.", "Of 161 random states and tops on covered faces, a search twice as long from another seed found one lower by over 0.1 eV for 29 (18%), by 1.12 eV at most, and only a higher one for 25. It found one for 1 of the 2 that had none.", "In 14 random cases with no spin in the narrower cells, VASP's r²SCAN+rVV10 gave the saddles' heights over their two ends within 0.008 eV of this program's on average (1.0% of their mean size), and 0.04 eV at worst."], "outcome": "On the lowest proposed path DFT couldn't converge this step's saddle, so the barrier is only an estimate, which may be too high or too low. The top is no stationary point: DFT relaxed it with its reacting coordinates held where PET-MAD's path was highest, and with springs on any other bond within the adsorbate that was about to part. ", "top_above_the_reactants_eV": {"clean": {"rev-vdW-DF2": 0.05, "r²SCAN+rVV10": 0.05, "optB88-vdW": 0.04, "RPBE": -0.04}}, "top_above_the_free_molecule_eV": {"clean": {"rev-vdW-DF2": -3.96, "r²SCAN+rVV10": -4.35, "optB88-vdW": -3.94, "RPBE": -0.52}}, "in_rev-vdW-DF2": {"apart": {"Mo(N(CH3)2)4*": "no bond to the slab; Mo to a spectator's O"}, "at_the_top": {"bonds_to_the_slab_Å": {"N24–Mo(s)": [2.05]}, "own_bonds_Å": {"Mo1–N6": 1.96, "C2–N6": 1.46, "N6–C7": 1.46, "Mo1–N15": 1.91, "C11–N15": 1.46, "N15–C16": 1.46, "C20–N24": 1.47, "N24–C25": 1.45, "Mo1–N33": 1.96, "C29–N33": 1.46, "N33–C34": 1.46}, "bader_charge_e": 1.15, "bader_charges_e": {"Mo1": 2.15, "C2": 0.33, "N6": -1.03, "C7": 0.31, "C11": 0.33, "N15": -1.01, "C16": 0.33, "C20": 0.3, "N24": -1.06, "C25": 0.28, "C29": 0.32, "N33": -1.03, "C34": 0.33}, "work_function_eV": {"the_layer_alone": 6.41, "with_it": 4.45}, "wavenumbers_cm-1": "8 55 77 89 105 121 126 132 136 145 152 161 169 171 183 196 206 215 229 230 238 251 256 268 277 282 286 306 329 340 349 352 367 391 408 519 551 565 577 899 932 933 943 1008 1011 1014 1022 1036 1038 1045 1049 1069 1093 1094 1099 1103 1113 1125 1138 1178 1214 1219 1227 1362 1379 1381 1385 1392 1397 1403 1404 1408 1413 1416 1417 1421 1426 1428 1430 1436 1438 1439 1443 1447 1451 1456 1460 2679 2858 2895 2895 2897 2898 2902 2905 2906 2942 2945 2951 2968 2971 2974 2982 3025 3040 3059 3063 3067 3071 3072 3123", "to_the_nearest_spectators_Å": ["Mo1–O(l) 2.00", "Mo1–O(l) 2.04", "H21–O(l) 2.21"]}}, "notes": ["Mo(N(CH3)2)4* is bound differently on the clean face (Mo to 4 Mo; N to 1 Mo (×3)), so the two faces' values are of unlike states.", "The two faces' tops are bound in unlike ways, so their difference includes a change of path.", "Where a top lies below the reactants or the products, the barrier is only the rise to the higher of those."], "doubts": ["The barrier to getting through the layer from the gas has no estimate here, and may be what limits this step.", "Some of these results are doubtful; see the notes after them."], "notes_on_the_results": {"doubts": ["In rev-vdW-DF2 1 of 4 starts of Mo(N(CH3)2)4* on the clean face didn't stay as they were. The lowest of those became Mo(N(CH3)2)3* + N(CH3)2*, 0.15 eV above the given state, which may be short-lived."]}, "run_times": ["a search for a fragment's layers with the learned potential PET-MAD (166 atoms): 9,360 s on 16 vCPUs (AMD EPYC).", "anneals by molecular dynamics, and relaxations with a learned potential, and not DFT (132 atoms): 78 s on one shared H100.", "relaxations with a learned potential, and not DFT (132 atoms): 2 s on one shared H100.", "rev-vdW-DF2 relaxation of a slab in our DFT code, 4 runs (132 atoms): 332 to 587 s each on 16 vCPUs (AMD EPYC, Intel Xeon).", "rev-vdW-DF2 single point on a slab in our DFT code, with a search for lower electronic states, 2 runs (132 atoms): 164 to 453 s each on 16 vCPUs (AMD EPYC, Intel Xeon).", "a search for a fragment's poses with the learned potential PET-MAD (137 atoms): 849 s on 16 vCPUs (AMD EPYC).", "a search for a step's saddles with the learned potential PET-MAD, 3 runs (137 to 169 atoms): 1,528 to 9,210 s each on 16 vCPUs (AMD EPYC, Intel Xeon).", "a search for a fragment's poses among spectators with the learned potential PET-MAD (169 atoms): 4,719 s on 16 vCPUs (Intel Xeon).", "rev-vdW-DF2 search for a saddle and its ends in our DFT code, with the learned potential PET-MAD choosing the steps, 3 runs (169 atoms): 6,359 to 15,937 s each on 16 vCPUs (AMD EPYC, Intel Xeon).", "a run of our DFT code that needed more memory, 2 runs (132 to 169 atoms): 203 to 382 s each on 16 vCPUs (AMD EPYC).", "rev-vdW-DF2 single point on a slab in our DFT code, with a search for lower electronic states, 2 runs (132 to 169 atoms): 568 to 1,333 s each on 32 vCPUs (AMD EPYC, Intel Xeon).", "r²SCAN+rVV10 single point on a slab in our DFT code, with a search for lower electronic states, 2 runs (132 to 169 atoms): 353 to 659 s each on 16 vCPUs (AMD EPYC, Intel Xeon).", "optB88-vdW single point on a slab in our DFT code, with a search for lower electronic states, 2 runs (132 to 169 atoms): 203 to 294 s each on 16 vCPUs (Intel Xeon).", "RPBE single point on a slab in our DFT code, with a search for lower electronic states, 2 runs (132 to 169 atoms): 121 to 350 s each on 16 vCPUs (AMD EPYC, Intel Xeon).", "rev-vdW-DF2 force constants of an adsorbate by finite differences in our DFT code, 7 runs (169 atoms): 1,249 to 2,893 s each on 16 vCPUs (AMD EPYC, Intel Xeon)."]}